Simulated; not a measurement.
{"formula": "C20H32O2Si4", "space_group": "P-1", "property": "relaxed structure and formation energy", "method": {"name": "r²SCAN+rVV10", "program": "dft", "known_error": "On molecular and organic crystals with hydrogen in our tests, none with a Hubbard U, it put 14 formation energies 0.1 eV per atom below their measured enthalpies, and made volumes 5% too small, on average. Its competing phases and elements may have used any of our builds. Put on one zero, their energies agreed within 0.13 meV per atom in nine of ten, but about one magnetic run in fifty ended in another state."}, "notes": ["The hull is built from a list of measured and predicted phases of these elements, in the same method. Most of those were relaxed by a learned potential and then loosely by DFT, which in a few left the potential's cell as it was.", "The formation energy leaves out zero-point energy, which matters with so much hydrogen.", "The cohesive energy is relative to free atoms, and not to free molecules.", "An organic compound can lie far above the hull and still keep, since its bonds change only over high barriers.", "The groups are judged by their atoms' distances, and leave out bonds to metals.", "A label such as H1 counts that element's sites, in the structure's order.", "Our list of phases has no other structure of this formula, so none was compared.", "In a crystal of molecules, the gap in r²SCAN+rVV10 was typically 35 to 45% narrower than by G₀W₀ in our tests."], "structure": {"cell": {"a": 6.255, "b": 8.309, "c": 11.403, "alpha": 80.52, "beta": 87.21, "gamma": 70.56}, "sites": [["H", "2i", 0.0331, 0.305, 0.16], ["H", "2i", -0.0011, 0.8194, 0.2852], ["H", "2i", 0.1015, 0.8556, 0.4726], ["H", "2i", 0.126, 0.2916, 0.3663], ["H", "2i", 0.1564, 0.2622, 0.0212], ["H", "2i", 0.1541, 0.5971, 0.2915], ["H", "2i", 0.1141, 0.738, 0.154], ["H", "2i", 0.1962, 0.4281, 0.0874], ["H", "2i", 0.1439, 0.9499, 0.8752], ["H", "2i", 0.1852, 0.3916, 0.7839], ["H", "2i", 0.1752, 0.3355, 0.5681], ["H", "2i", 0.1505, 0.8954, 0.6754], ["H", "2i", 0.3316, 0.5383, 0.731], ["H", "2i", 0.2925, 0.7344, 0.9369], ["H", "2i", 0.3838, 0.4192, 0.8762], ["H", "2i", 0.3229, 0.9066, 0.9996], ["Si", "2i", 0.4449, 0.1384, 0.1798], ["Si", "2i", 0.4186, 0.7599, 0.2727], ["C", "2i", 0.1839, 0.2981, 0.1059], ["C", "2i", 0.1449, 0.7272, 0.249], ["C", "2i", 0.2971, 0.2586, 0.4006], ["C", "2i", 0.2724, 0.8229, 0.5068], ["C", "2i", 0.3248, 0.2832, 0.5158], ["C", "2i", 0.3479, 0.413, 0.7845], ["C", "2i", 0.3004, 0.8464, 0.6222], ["C", "2i", 0.3046, 0.8644, 0.9159], ["C", "2i", 0.4838, 0.1905, 0.3294], ["C", "2i", 0.4591, 0.7609, 0.4342], ["O", "2i", 0.4125, 0.9479, 0.1978]], "relaxed_in": "r²SCAN+rVV10", "before_relaxation": {"source": "a measured one from the Crystallography Open Database", "space_group": "P-1", "cell": {"a": 6.616, "b": 8.661, "c": 11.693, "alpha": 77.79, "beta": 87.14, "gamma": 69.02}, "sites": [["H", "2i", 0.045, 0.274, 0.161], ["H", "2i", 0.049, 0.823, 0.287], ["H", "2i", 0.162, 0.846, 0.489], ["H", "2i", 0.167, 0.281, 0.367], ["H", "2i", 0.169, 0.248, 0.049], ["H", "2i", 0.17, 0.649, 0.312], ["H", "2i", 0.174, 0.722, 0.196], ["H", "2i", 0.175, 0.391, 0.097], ["H", "2i", 0.18, 0.953, 0.877], ["H", "2i", 0.2, 0.374, 0.759], ["H", "2i", 0.203, 0.315, 0.543], ["H", "2i", 0.207, 0.881, 0.665], ["H", "2i", 0.278, 0.497, 0.702], ["H", "2i", 0.317, 0.753, 0.926], ["H", "2i", 0.345, 0.422, 0.83], ["H", "2i", 0.355, 0.877, 0.984], ["Si", "2i", 0.4352, 0.1316, 0.1833], ["Si", "2i", 0.4428, 0.7618, 0.2879], ["C", "2i", 0.1766, 0.2806, 0.1094], ["C", "2i", 0.1914, 0.7279, 0.2642], ["C", "2i", 0.2961, 0.2498, 0.3939], ["C", "2i", 0.3024, 0.8247, 0.5142], ["C", "2i", 0.3222, 0.2727, 0.5045], ["C", "2i", 0.3265, 0.4044, 0.7591], ["C", "2i", 0.3295, 0.8463, 0.6258], ["C", "2i", 0.3376, 0.8635, 0.9124], ["C", "2i", 0.4702, 0.1857, 0.3264], ["C", "2i", 0.4773, 0.766, 0.4452], ["O", "2i", 0.4279, 0.9432, 0.2087]]}}, "values": {"formation_energy_eV_per_atom": -0.274, "energy_above_hull_meV_per_atom": 95, "cohesive_energy_eV_per_atom": 4.65, "band_gap_eV": 4.16, "gap_is_direct": false, "least_direct_gap_eV": 4.18, "density_g_per_cm3": 1.26, "volume_Å3_per_atom": 9.5, "magnetic_order": "none", "covalent_groups_of_non_metals_per_formula_unit": {"C20H32O2Si4": 1}, "dimensions_of_bonding": 0, "is_polar": false, "nearest_neighbours_Å": {"H–C": 1.09, "C–C": 1.39, "Si–O": 1.64}, "neighbours": {"H1, H2, H3, H4, H5, H6, H7, H8, H9, H10, H11, H12, H13, H14, H15 and H16": "1 C at 1.09 Å", "Si1 and Si2": "1 O at 1.64 Å and 3 C at 1.86 to 1.87 Å [SiOC₃ tetrahedron]", "C1, C2, C6 and C8": "3 H at 1.09 Å and 1 Si at 1.86 Å", "C3, C4, C5 and C7": "1 H at 1.09 Å and 2 C at 1.39 to 1.40 Å (C–C–C 121°)", "C9 and C10": "2 C at 1.40 Å (117° apart) and 1 Si at 1.87 Å", "O": "2 Si at 1.64 Å (155° apart)"}, "shortest_distances_of_other_pairs_Å": {"Si–Si": 3.2}, "lowest_mixture_of_other_formulas": [{"formula": "CH4", "space_group": "I-43m", "share_of_atoms": 0.69, "formation_energy_eV_per_atom": -0.258, "structure_is_from": "the Materials Project"}, {"formula": "C", "share_of_atoms": 0.155}, {"formula": "SiC", "space_group": "P6_3mc", "share_of_atoms": 0.103, "formation_energy_eV_per_atom": -0.324, "structure_is_from": "the Materials Project"}, {"formula": "SiO2", "space_group": "P3_221", "share_of_atoms": 0.052, "formation_energy_eV_per_atom": -3.055, "structure_is_from": "the Materials Project"}], "energy_above_that_mixture_meV_per_atom": 95}, "measured": ["The calculation began from the structure of COD 2001328 (Abboud et al., Acta Crystallographica C, 1993, doi:10.1107/S0108270193002331)."], "notes_on_the_results": {"notes": ["DFT reaches this structure both by itself and after a learned potential has taken the relaxation's first steps. No distortion of lower symmetry was looked for, except any that an order of spins or orbitals brings, so the crystal may be unstable against one.", "Its volume ends 10% smaller than in the measured structure from which it began. The calculation leaves out thermal and zero-point expansion.", "Through its 3 C and 1 O, each Si shares a corner with 1 Si (Si–O–Si 155°).", "The strongest bonds, judged by their lengths, form separate H₃₂Si₄C₂₀O₂ groups, and the shortest contact between those is H–H at 2.30 Å. Between atoms other than H it is C–O at 3.54 Å.", "The formation energy is relative to H₂ molecules, diamond Si, graphite and O₂ molecules.", "No moments survive from a start with parallel spins.", "The band gap is indirect, from the zone-boundary point k = (0.5, 0, 0) to the zone-boundary point k = (0.5, 0.5, 0.5). The least direct gap lies at the zone-boundary point k = (0.5, 0, −0.5). Here k is in the reciprocal axes of the conventional cell."]}, "run_times": {"relaxation_and_ground_state": ["The learned potential PET-MAD, first guess at the structure, which DFT may not use (58 atoms): 52 s on 4 vCPUs (AMD EPYC).", "r²SCAN+rVV10 single point, 2 runs (58 atoms, 18 k-points, spin-polarised): 11 to 13 s each on 16 vCPUs (AMD EPYC).", "r²SCAN+rVV10 relaxation, 4 runs (58 atoms): from 11 s (24 k-points, 2 steps) to 45 s (18 k-points, 13 steps) on 16 vCPUs (AMD EPYC), summing to 1.9 min.", "r²SCAN+rVV10 single point with band energies, 3 runs (58 atoms, 24 k-points): from 12 s (bands at 30 k-points) to 23 s (bands at 66 k-points) on 16 vCPUs (AMD EPYC), summing to 55 s.", "Together these used 54 vCPU-minutes."]}}